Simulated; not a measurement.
{"formula": "RbCaAs", "space_group": "P4/nmm", "property": "orbital make-up of the electronic states", "method": {"name": "r²SCAN+rVV10, with Löwdin's projections of the states", "program": "our DFT code", "known_error": "In our tests on 61 crystals, our DFT code and VASP agreed within 0.05 eV on a centre and 1 point on a share nine times in ten, but another choice of orbitals often changes a share by 10 to 60% of itself, and typically moves a centre by 0.1 eV, or by 0.3 for an early metal's d and 0.7 for a metal's p."}, "notes": ["Our DFT code projects the states on free atoms' orbitals, made orthogonal by Löwdin's method, and our own script averages over energy, so counts and shares are approximate.", "A shell's centre is the mean energy of the middle 80% of its filled states, over all its element's atoms, and its marks are the means around their 10% and 90% points. Its count includes its share of the bonds, so a formally empty shell has one too.", "Energies are from the valence-band top, and states are counted down to −17 eV. A shell may have gaps between its marks, so its centre is a mean and needn't be a level. Weight in a distant band can pull a mark far out, and the centre too.", "The shares of the highest filled and the lowest empty state are means over any states that are degenerate with them. Those within 0.3 eV can differ, since a flatter band nearby can outweigh that state.", "The empty d shell of Ca is projected on for the shares, and not for the counts.", "The d shell of Ca is wide enough to take in part of the neighbours' states, so its weight in the filled states can be too high.", "These states are calculated without spin–orbit coupling, which would split Rb 4p.", "The remaining notes are on the crystal's structure and ground state.", "The gap in r²SCAN+rVV10 is typically 20 to 30% too narrow, by our tests."], "caution": "Some of these results are doubtful; see the notes after them.", "values": {"filled_shells": {"Rb 4p": {"electrons_per_atom": 6.0, "centre_eV": -11.57, "lower_mark_eV": -11.7, "upper_mark_eV": -11.5}, "As 4s": {"electrons_per_atom": 1.8, "centre_eV": -8.6, "lower_mark_eV": -8.8, "upper_mark_eV": -8.5}, "As 4p": {"electrons_per_atom": 4.9, "centre_eV": -0.49, "lower_mark_eV": -1.3, "upper_mark_eV": -0.1}}, "shares_within_0.3_eV_of_the_valence_band_top_percent": {"As 4p": 80, "Ca 3d": 15, "the rest": 4}, "shares_within_0.3_eV_of_the_conduction_band_bottom_percent": {"As 4s": 26, "As 4p": 4, "Ca 3d": 3, "the rest": 67}, "shares_of_the_highest_filled_state_percent": {"As 4p": 94, "the rest": 6}, "shares_of_the_lowest_empty_state_percent": {"As 4s": 28, "As 4p": 1, "the rest": 70}}, "structure": {"origin_choice": 2, "cell": {"a": 5.114, "c": 7.887}, "sites": [["Rb", "2c", 0.25, 0.25, 0.3733], ["Ca", "2a", 0.75, 0.25, 0], ["As", "2c", 0.25, 0.25, 0.8135]], "relaxed_in": "r²SCAN+rVV10", "starting_structure": "a calculated one from the Materials Project"}, "ground_state": {"method": "r²SCAN+rVV10", "program": "our DFT code", "energy_above_hull_meV_per_atom": 0, "magnetic_order": "none"}, "notes_on_the_results": {"notes": ["The highest energy at which Rb 4p holds most of the states is −11.44 eV, and the next band begins 2.45 eV above that.", "The rest of the states lies in shells that aren't named, such as most elements' outer s, or in no orbital, as between the atoms. At the conduction-band bottom it is so large that the named shells are a poor description. Most metals' empty p shells aren't projected on, so their neighbours' counts and shares take in part of that weight."]}, "run_times": {"this_property": ["Our DFT code, r²SCAN+rVV10 single point with density of states, 2 runs (6 atoms, 100 k-points, 847-point k-mesh for the density of states): 8 to 12 s each on 16 vCPUs.", "Of these, the runs added for the analysis of the shells (methods run: r²SCAN+rVV10) used 3.2 vCPU-minutes.", "Of these, the runs added for the analysis of the band edges (methods run: r²SCAN+rVV10) used 2.1 vCPU-minutes.", "A calculation may also rest on runs that weren't added for it."]}}